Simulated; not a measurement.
{"formula": "InTe", "space_group": "I4/mcm", "property": "surface energy and work function", "of": {"face": "(1 0 1)", "termination": "half a plane of In, with Te at 0.37 Å beneath it as cut"}, "method": {"name": "r²SCAN+rVV10 on a slab", "program": "dft", "known_error": "In our r²SCAN tests, work functions were 0.2 eV too low on average and up to 0.7 (37 faces of 16 crystals), and five elements' mean surface energies within 21% of measurement; compounds' are untested."}, "notes": ["The surface stress is rough: in our test on one face of a metal, it went from 0.8 to 1.9 N/m with the mesh and the thickness.", "The cut leaves half of one plane on each side, and a face that ends in a whole plane can have very different values.", "The cut breaks 17.1 In–Te (2.83 to 3.58 Å) and 2.1 In–In (3.58 Å) bonds per nm², for the two new faces together.", "The slab is bare and stoichiometric. A learned potential (PET-OMat) chose its cut and starting positions, from which r²SCAN+rVV10 relaxed it, with its middle held. A reconstruction may have been missed, and no other thickness was tried.", "The values leave out spin–orbit coupling.", "The remaining notes are on the crystal's structure and ground state.", "A real form can lie above another if it is made at high pressure or temperature. DFT can also misrank two forms, as r²SCAN puts rutile above anatase, and hcp Co above bcc."], "caution": "Some of these results are doubtful; see the notes after them.", "values": {"surface_energy_J_per_m2": 0.51, "work_function_eV": null, "tensile_surface_stress_averaged_over_directions_N_per_m": 0.2, "outer_atoms_move_out_from_slab_middle_A": {"In": {"least": -1.03, "greatest": -0.53}}}, "structure": {"cell": {"a": 8.464, "c": 7.159}, "sites": [["In", "4a", 0, 0, 0.25], ["In", "4b", 0, 0.5, 0.25], ["Te", "8h", 0.1827, 0.6827, 0]], "relaxed_in": "r²SCAN+rVV10", "starting_structure": "a calculated one from the Materials Project", "slab": {"atoms": 48, "thickness_A": 16.4, "surface_cell": {"a": 8.46, "b": 11.09, "gamma": 90.0}}}, "ground_state": {"method": "r²SCAN+rVV10", "program": "dft", "energy_above_hull_meV_per_atom": 67, "magnetic_order": "none"}, "notes_on_the_results": {"notes": ["The crystal has next to no gap, but the slab has one of 0.55 eV, and its Fermi level is taken at the middle of that. So its levels are unreliable, and aren't given as values.", "Relaxing forms new In–Te bonds of 3.15 Å in place of severed ones.", "It moves In atoms by up to 1.4 Å, so the values are of a face that has rearranged, and may no longer end as it was cut.", "Another cut of this face gives 0.5 J/m².", "The remaining notes are on the crystal's structure and ground state.", "The crystal lies 67 meV per atom above another structure of this formula, one built by analogy with a form of InSe, in space group R3m.", "The ground state's bands, in r²SCAN+rVV10, touch or overlap only slightly, and that functional can close a real gap."]}, "run_times": {"this_property": ["The learned potential PET-OMat, first guess at the structure, which DFT may not use (8 atoms): 9 s on 4 vCPUs (AMD EPYC).", "The learned potential PET-OMat, screening and relaxations of candidate slabs, 3 runs (at most 112 atoms): from 58 s (1 face) to 4.4 min (12 faces) on 16 vCPUs (AMD EPYC), summing to 6.5 min.", "r²SCAN+rVV10 relaxation in a fixed cell, 4 runs (cell with vacuum): from 42 s (24 atoms, 30 k-points, 4 steps) to 5.2 min (48 atoms, 20 k-points, 11 steps) on 16 vCPUs (AMD EPYC), summing to 8.3 min.", "r²SCAN+rVV10 single point, 8 runs: from 14 s (8 atoms, 704 k-points) to 2.4 min (48 atoms, 35 k-points, cell with vacuum) on 16 vCPUs (AMD EPYC), summing to 5.9 min.", "r²SCAN+rVV10 single point with band energies, 4 runs (cell with vacuum): from 48 s (24 atoms, 56 k-points, bands at 16 k-points) to 3.4 min (48 atoms, 35 k-points, bands at 14 k-points) on 16 vCPUs (AMD EPYC), summing to 6.3 min.", "Together these used 7.2 vCPU-hours.", "These runs were for 4 cuts of its faces together."]}}